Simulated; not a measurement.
{"formula": "Ni2B", "space_group": "I4/mcm", "property": "phonon-limited electrical resistivity", "method": {"name": "Harmonic phonons and their coupling to the electrons by linear response in r²SCAN, without spin–orbit coupling, and then the Boltzmann equation, whose result our own script scales to the converged plasma energy", "program": "dft", "known_error": "In our tests it gave 0.35 to 1.6 times the measured resistivities of 37 compounds, and typically 0.85 times."}, "notes": ["The mesh of phonons stands for a supercell 12 Å wide. The electrons' smearing of 0.4 eV, with which the phonons were calculated, can hide a weak charge-density wave. For the sums over the Fermi surface, the phonons and their coupling were interpolated onto a much denser mesh.", "The resistivity that is given without an axis is the inverse of the conductivity's mean over directions, the mean free path is a mean too, and the plasma energy a root mean square.", "In our tests on 20 superconductors, λ in r²SCAN was typically 1.5 times the value inferred from experiment."], "caution": "Some of these results are doubtful; see the notes after them.", "structure": {"cell": {"a": 4.927, "c": 4.215}, "sites": [["Ni", "8h", 0.169, 0.669, 0], ["B", "4a", 0, 0, 0.25]], "relaxed_in": "r²SCAN", "starting_structure": "a measured one from the Crystallography Open Database"}, "values": {"resistivity_300K_microohm_cm": 8.2, "resistivity_by_axis_300K_microohm_cm": {"a": 9.7, "c": 6.2}, "resistivity_rise_300K_percent_per_K": 0.42, "resistivity_77K_microohm_cm": 0.76, "resistivity_of_8nm_wire_along_best_of_three_axes_300K_microohm_cm": 12, "current_weighted_mean_free_path_300K_nm": 11, "drude_lifetime_300K_fs": 23, "electronic_thermal_conductivity_by_wiedemann_franz_300K_W_per_m_K": 90, "plasma_energy_eV": 5.1, "plasma_energy_by_axis_eV": {"a": 4.7, "c": 5.8}, "root_mean_square_fermi_speed_1e6_m_per_s": 0.38, "states_of_both_spins_at_fermi_level_per_eV_per_atom": 0.57, "electron_phonon_coupling_lambda": 0.21, "transport_electron_phonon_coupling": 0.21, "phonon_energy_below_which_half_of_the_transport_coupling_lies_meV": 25, "phonon_energy_below_which_half_of_the_resistivity_at_77K_lies_meV": 21}, "measured": ["Measured: resistivity 14 μΩ cm (298 K)."], "ground_state": {"method": "r²SCAN", "program": "dft", "energy_above_hull_meV_per_atom": 0, "magnetic_order": "none"}, "notes_on_the_results": {"notes": ["In μΩ cm, the resistivity is 1207 times the transport coupling, λ_tr, over the square of the plasma energy in eV, times 0.87 for how fully 300 K excites the phonons, and times 0.97 for the rest: the current favours the states that scatter least, and the bands change within kT of the Fermi level. The rise with temperature and the value at 77 K are by Ziman's formula, which at 77 K lay 10 to 80% above the full Boltzmann equation in our tests.", "The wire is a square one along c, the best of three directions at right angles, whose walls scatter every electron diffusely. Wires in other directions may differ: in our two tests on cubic metals, they gave up to 7% more in NiAl, and about twice as much in ReO₃.", "The mean free path isn't scaled to the converged plasma energy, and its convergence with the mesh for the Fermi surface wasn't checked. With an eighth of the points on the mesh for the Fermi surface, the resistivity comes out 3% higher, and changes by up to 3% along single directions, and the wire's differs by 2%. The full mesh's density of states is within 3% of the converged one. The phonons' own mesh wasn't refined. The phonons were calculated directly at none of the wavevectors that would double the primitive cell, so an instability there could be missed.", "The remaining notes are on the crystal's structure and ground state.", "Learned potentials relaxed some other structures of this formula and put them higher, and DFT didn't calculate them, so one may still be lower."]}, "run_times": {"this_property": ["r²SCAN single point, 2 runs (6 atoms): 4 s (192 k-points) and 16 s (12×12×12 k-mesh) on 4 vCPUs (Intel Xeon).", "r²SCAN relaxation (6 atoms, 9×9×9 k-mesh, 2 steps): 7 s on 4 vCPUs (AMD EPYC).", "r²SCAN DFPT electron–phonon coupling with its ground state, Boltzmann resistivity and Eliashberg equations (6 atoms, 9×9×9 k-mesh, 3×3×3 q-mesh, 20×20×20 fine k- and q-mesh): 42 min on 60 vCPUs (Intel Xeon).", "Together these used 42 vCPU-hours."]}}